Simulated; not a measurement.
{"step": "MoCl4* → MoCl3* + Cl*", "covered_by": "CH3*, 8 in the cell, or 7.1 a nm²", "face": "Mo(110)", "about": "Part of a network of reactions for the thermal atomic layer deposition of Mo on itself. The slab was cut from the crystal at rev-vdW-DF2's lattice (a = 3.149 Å), and is 6.7 Å thick, with its lowest 50% of atoms held. In rev-vdW-DF2's tests of this slab with Cl, CO and an adatom, a finer k-mesh than the energies' moved an energy of adsorption by up to 0.03 eV (1.5%), a wider cell (where the site was the same) by 0.02 eV (0.8%), and more held layers by 0.02 eV (0.9%), where the percentages are of those energies' mean size. ", "method": "Plane-wave PAW DFT in our DFT code. rev-vdW-DF2 made the structures and vibrations, from starts that learned potentials proposed, and r²SCAN+rVV10, optB88-vdW and RPBE are single points on those structures. optB88-vdW is close kin to rev-vdW-DF2, so their agreement shows little. RPBE has no dispersion, so it binds large fragments too weakly, to the slab and to each other. A star marks what is adsorbed. Energies are electronic, with no zero-point energy unless they say so. PET-MAD ran with D3 dispersion. The slab is Mo64, with its lowest 32 atoms held, in a cell of 1.12 nm² by 25 Å, with a dipole correction. Its k-mesh is 2×2 shifted for structures and 3×3 for energies, which are extrapolated from a Gaussian smearing of 0.2 eV. Each energy had a search for lower electronic states. rev-vdW-DF2's also tested for a magnet, and the other methods have spin only where it found one. In a bond or a structure the slab's atoms are marked (s) and the layer's (l), and z is from the slab's highest atom under the layer alone. Atoms count as bonded within 1.22 times the sum of their covalent radii plus 0.1 Å, and hollows of different stacking aren't told apart. Wavenumbers are with the slab held still, so by the reduced mass the stretch of a bond to one of its atoms is too low, by up to about half where that atom is much the lighter. The layer is held still too, so the stretch of a heavy atom's bond to one of its light atoms can be several times too low. The layer's copies are spectators, and whatever the equation names is added to them. Every structure has that same count, which stay whole on the slab but are arranged anew, and its energy is taken against the layer alone, as its own search arranged it, which needn't be the lowest way. What is added can squeeze the spectators into the rest of a small cell, which can cost more than on a wide face at this coverage. Only a metal atom that is added, bare or in a complex, may bond to spectators, and not if one of its ligands is their like. Any other bond to one counts as another species, and so as another step. Whether such a layer would form, or last at a process's temperature, isn't tested here. Each reactant and product is at its lowest found, in a cell of its own with the whole layer. But MoCl4* was sought by landing the free molecule, so a lower form may lie behind a barrier. A path may pass through such a form, and the values still count from the given one.", "the_layer_alone_in_rev-vdW-DF2": {"copies_by_their_bonds": {"C to 2 Mo; H to 1 Mo": 3, "C to 3 Mo": 3, "C to 2 Mo": 2}}, "search": "The learned potential PET-MAD began 18 scans and 40 guesses with the bonds half made, tried tops in 64 further arrangements of the spectators, and refined the lowest. DFT tried 3 of its lowest paths, and a lower one may exist. Moves between sites, of the spectators too, are taken to be faster than the step.", "known_errors": ["Against 15 barriers of small molecules on Ru, Rh, Ir and NiAl, derived from measurements (three are those of functionals that match molecular beams, one of them RPBE), the mean absolute error was 0.41 eV (46% of the mean size) in rev-vdW-DF2, 0.50 (55%) in r²SCAN+rVV10, 0.35 (39%) in optB88-vdW and 0.16 (18%) in RPBE. On average rev-vdW-DF2 put the 7 from the gas 0.56 eV (77%) too low, the 5 splittings on the surface 0.29 eV (31%) too low and the 3 recombinations 0.28 eV (22%) too high. In rev-vdW-DF2, 29 differences between them of over 0.2 eV (0.87 on average) were 58% off, and 86% had the right sign. So rev-vdW-DF2 missed our pass mark (0.2 eV and 25%, with differences under 50% off and 85% right in sign). RPBE met it. Trends between faces are barely tested. No measured case had a halogen, a precursor or a large ligand, or was on Mo or a silicide.", "In all 26 whole reactions that were checked against tabulated enthalpies (of metal halides, carbonyls and RuO₄), all four methods put the way from the gaseous precursor to the film too far uphill, by a mean 1.6 to 1.9 eV a molecule (47% to 57% of the mean size). Their spread doesn't show this error, and how it's shared among the steps is unknown.", "That check is of clean faces. Among spectators only two values were checked, water's binding among O on Ru and CO's barrier to burning among O on Rh (with 0.44 of a layer, against the measured 0.5), and the mean absolute error was 0.18 eV (20% of the mean size) in rev-vdW-DF2, 0.33 (37%) in r²SCAN+rVV10, 0.18 (21%) in optB88-vdW and 0.27 (30%) in RPBE. These are too few for a pass.", "A lower arrangement may exist. A fragment that is no step's reactant has seldom had such a start.", "Of 161 random states and tops on covered faces, a search twice as long from another seed found one lower by over 0.1 eV for 29 (18%), by 1.12 eV at most, and only a higher one for 25. It found one for 1 of the 2 that had none.", "In 14 random cases with no spin in the narrower cells, VASP's r²SCAN+rVV10 gave the saddles' heights over their two ends within 0.008 eV of this program's on average (1.0% of their mean size), and 0.04 eV at worst."], "outcome": "The top is a saddle that was converged on DFT's forces, with a negative curvature along its mode. DFT relaxations from its two sides gave the structures before and after it. Those could stop at 0.05 eV/Å, so either may be a shelf and no true minimum.", "top_above_the_reactants_eV": {"covered": {"r²SCAN+rVV10": 0.67, "optB88-vdW": 0.68, "RPBE": 0.69}, "clean": {"rev-vdW-DF2": 0.17, "r²SCAN+rVV10": 0.18, "optB88-vdW": 0.17, "RPBE": 0.16}}, "top_above_the_free_molecule_eV": {"covered": {"r²SCAN+rVV10": -1.75, "optB88-vdW": -1.47, "RPBE": 1.31, "signs": "differ, but only by RPBE's"}, "clean": {"rev-vdW-DF2": -5.58, "r²SCAN+rVV10": -5.73, "optB88-vdW": -5.47, "RPBE": -3.43}}, "rise_of_the_top_from_the_clean_face_eV": {"r²SCAN+rVV10": 3.98, "optB88-vdW": 4.01, "RPBE": 4.74, "signs": "agree"}, "entrance": "PET-MAD pressed the molecule through the layer onto the slab and lifted it off in several ways, and DFT relaxed only the highest point of the lowest one or two, with the height of its centre held and springs that keep its bonds from stretching far, which can raise it. A point whose layer then moved by over 0.8 Å is passed over, so the easiest way in may be lower. It lay 3.8 Å from the slab, and at -0.15 eV against the free molecule in rev-vdW-DF2. So no clear barrier over the gas was seen, but the potential may hide one further in.", "rates": {"about": "By transition-state theory, at kT/h over the highest in free energy of the top and the two sides, with no tunnelling, diffusion or count of equivalent paths. Where two fragments meet, a constant is per site, and is to be multiplied by both coverages. The adsorbate's atoms vibrate harmonically on a rigid slab, with imaginary modes and those under 50 cm⁻¹ raised to that, which understates the entropy of what is loosely bound. They leave out the layer's own vibrations and the entropy of its arrangements. The products apart have no energy here, so no rise to them is counted.", "°C": [200, 300, 400], "forward": {"rev-vdW-DF2_zero_point_change_to_the_top_eV": -0.02, "rev-vdW-DF2_prefactor_over_the_top_at_300_°C_per_s": "4.3e+12", "log10_rate_constant_per_s": {"rev-vdW-DF2": [6.1, 7.2, 8.1], "r²SCAN+rVV10": [5.6, 6.9, 7.7], "optB88-vdW": [5.5, 6.8, 7.7], "RPBE": [5.4, 6.7, 7.6], "range": [0.7, 0.5, 0.5], "range_without_RPBE": [0.6, 0.4, 0.4]}}, "from_the_gas": {"about": "Of an ideal gas that is trapped at every collision, and then either leaves or takes this step, on 15 sites a nm². It assumes a free way to where the path begins, which may be a ready hole in the layer, so the real chance may be orders of magnitude lower.", "collisions_per_site_and_s_at_10_Pa": [5200.0, 4800.0, 4400.0], "log10_chance_per_collision_if_the_way_in_is_free": {"rev-vdW-DF2": [0.0, 0.0, 0.0], "r²SCAN+rVV10": [0.0, 0.0, 0.0], "optB88-vdW": [0.0, 0.0, 0.0], "RPBE": [-21.5, -18.9, -17.0], "range": [21.5, 18.9, 17.0], "range_without_RPBE": [0.0, 0.0, 0.0]}}}, "in_rev-vdW-DF2": {"apart": {"MoCl4*": "Mo to 3 Mo; Cl to 1 Mo; Cl to 3 Mo (×2); Mo to a spectator's C"}, "along_the_path": {"before": {"eV_against_the_top_on_the_structures_mesh": -0.52, "parting_Mo1–Cl4_Å": 2.49, "bonded": "Mo to 3 Mo; Cl to 2 Mo; Cl to 3 Mo (×2); Mo to a spectator's C"}, "top": {"eV_against_the_top_on_the_structures_mesh": 0.0, "parting_Mo1–Cl4_Å": 2.92, "bonded": "Mo to 4 Mo; Cl to 1 Mo; Cl to 3 Mo (×2); Mo to a spectator's C"}, "after": {"eV_against_the_top_on_the_structures_mesh": -0.72, "parting_Mo1–Cl4_Å": 3.85, "bonded": "Mo to 4 Mo; Cl to 1 Mo (×2); Cl to 3 Mo; Mo to a spectator's C"}}, "at_the_top": {"bonds_to_the_slab_Å": {"Mo1–Mo(s)": [2.65, 2.71, 2.73, 3.29], "Cl3–Mo(s)": [2.55], "Cl4–Mo(s)": [2.58, 2.61, 2.69], "Cl5–Mo(s)": [2.56, 2.62, 2.66]}, "own_bonds_Å": {"Mo1–Cl2": 2.38, "Mo1–Cl3": 2.45, "Mo1–Cl4": 2.92, "Mo1–Cl5": 2.65}, "bader_charge_e": -1.33, "bader_charges_e": {"Mo1": 0.98, "Cl2": -0.58, "Cl3": -0.56, "Cl4": -0.59, "Cl5": -0.58}, "work_function_eV": {"the_layer_alone": 3.7, "with_it": 4.75}, "wavenumbers_cm-1": "36i 69 94 137 147 169 176 189 197 201 207 224 227 278 326", "to_the_nearest_spectators_Å": ["Mo1–C(l) 2.12", "Cl5–H(l) 2.31", "Cl3–H(l) 2.39"], "structure_Å": "Mo1 0.00 0.00 1.97; Cl2 0.60 0.14 4.27; Cl3 -1.66 1.75 2.42; Cl4 0.97 -2.75 1.91; Cl5 2.65 -0.11 1.84; Mo(s) -1.43 -1.14 -0.05; Mo(s) -2.15 1.45 -0.06; Mo(s) 1.23 -1.17 -0.15; Mo(s) 0.47 1.45 -0.20; Mo(s) -0.52 -3.68 -0.12; Mo(s) 2.21 -3.82 -0.09; Mo(s) 4.02 -1.19 -0.10; Mo(s) 3.15 1.52 -0.07; C(l) -1.69 -1.21 2.39; H(l) 4.57 -1.36 2.06; H(l) -3.74 0.57 2.40"}}, "notes": ["Where a top lies below the reactants or the products, the barrier is only the rise to the higher of those.", "In RPBE the reactant lies above the free molecule at this structure, so barriers and rates from that state mean little there."], "doubts": ["Some of these results are doubtful; see the notes after them."], "notes_on_the_results": {"doubts": ["In rev-vdW-DF2 4 of 5 starts of MoCl4* on the clean face didn't stay as they were. The lowest of those became MoCl2* + 2 Cl*, 0.98 eV below the given state, which may be short-lived.", "On PET-MAD 63 of 64 starts of MoCl4* on the clean face broke up, so it may split as it lands. Its state is only the lowest that stayed whole."]}, "run_times": ["a search for a fragment's layers with the learned potential PET-MAD (128 atoms): 2,259 s on 16 vCPUs (AMD EPYC).", "anneals by molecular dynamics, and relaxations with a learned potential, and not DFT (96 atoms): 105 s on one shared H100.", "relaxations with a learned potential, and not DFT (96 atoms): 1 s on one shared H100.", "rev-vdW-DF2 relaxation of a slab in our DFT code, 4 runs (96 atoms): 73 to 165 s each on 16 vCPUs (AMD EPYC).", "rev-vdW-DF2 single point on a slab in our DFT code, with a search for lower electronic states, 3 runs (96 to 101 atoms): 22 to 1,445 s each on 16 vCPUs (AMD EPYC, Intel Xeon).", "a search for a fragment's poses with the learned potential PET-MAD (69 atoms): 373 s on 16 vCPUs (AMD EPYC).", "a search for a step's saddles with the learned potential PET-MAD, 2 runs (69 to 101 atoms): 458 to 1,796 s each on 16 vCPUs (AMD EPYC, Intel Xeon).", "a search for a fragment's poses among spectators with the learned potential PET-MAD (101 atoms): 954 s on 16 vCPUs (Intel Xeon).", "rev-vdW-DF2 search for a saddle and its ends in our DFT code, with the learned potential PET-MAD choosing the steps (101 atoms): 1,461 s on 16 vCPUs (Intel Xeon).", "r²SCAN+rVV10 single point on a slab in our DFT code, with a search for lower electronic states, 2 runs (96 to 101 atoms): 133 to 248 s each on 16 vCPUs (AMD EPYC).", "optB88-vdW single point on a slab in our DFT code, with a search for lower electronic states, 2 runs (96 to 101 atoms): 44 to 119 s each on 16 vCPUs (AMD EPYC, Intel Xeon).", "RPBE single point on a slab in our DFT code, with a search for lower electronic states, 2 runs (96 to 101 atoms): 36 to 182 s each on 16 vCPUs (AMD EPYC, Intel Xeon).", "rev-vdW-DF2 force constants of an adsorbate by finite differences in our DFT code (101 atoms): 495 s on 16 vCPUs (AMD EPYC)."]}